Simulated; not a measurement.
{"formula": "Mg2Rh3Al", "space_group": "Cmmm", "property": "Bader charges", "method": {"name": "r²SCAN, with Bader's analysis of the density", "program": "our DFT code", "known_error": "In our tests on over 100 crystals, our DFT code's and VASP's mean charges of an element differed by 0.01 e in the median, and by about 0.3 e at most, in perchlorates, where our DFT code's match a calculation with all the electrons."}, "notes": ["Sites are numbered by element in the order of the structure's list, and are given only where an element's atoms differ by 0.05 e or more.", "A Bader charge is not an oxidation state: in a salt it's usually smaller, and in an alloy it also counts how the atoms share the space.", "Our own script averages the atoms' charges, and gives any maximum of the density on a bond between two like atoms of a non-metal or metalloid to those atoms.", "Electrons between the atoms, as in an electride, count as an atom's unless the density has a maximum there."], "values": {"mean_charges_e": {"Mg": 1.59, "Rh": -1.7, "Al": 1.92}, "charges_of_unlike_sites_e": {"Rh1": -1.55, "Rh2": -1.77}, "mean_basin_volumes_Å3": {"Mg": 5.0, "Rh": 23.0, "Al": 5.9}}, "structure": {"cell": {"a": 4.321, "b": 12.931, "c": 3.037}, "sites": [["Mg", "4i", 0, 0.3314, 0], ["Rh", "2c", 0.5, 0, 0.5], ["Rh", "4j", 0, 0.1589, 0.5], ["Al", "2a", 0, 0, 0]], "relaxed_in": "r²SCAN", "starting_structure": "a calculated one from the Alexandria database"}, "ground_state": {"method": "r²SCAN", "program": "our DFT code", "energy_above_hull_meV_per_atom": 2, "magnetic_order": "none"}, "run_times": {"this_property": ["Our DFT code, r²SCAN single point with Bader charges (6 atoms, 1,080 k-points): 23 s on 4 vCPUs (AMD EPYC)."]}}